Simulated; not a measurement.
{"formula": "IrSbP", "space_group": "P2_1/c", "property": "Seebeck coefficient against doping and temperature", "of": {"carriers": "holes"}, "method": {"name": "Boltzmann equation at a constant relaxation time, on r²SCAN's bands with spin–orbit coupling", "program": "The DFT code and BoltzTraP2 26.3.1", "known_error": "In our only tests with gaps over 1 eV in r²SCAN, on three oxides and TiCoSb, whose gaps reach 2.2 eV, it fell short of all 14 measured coefficients, typically by a third."}, "notes": ["BoltzTraP2 interpolated the bands from 556 k-points that symmetry leaves distinct, and misses further points near the edges by about 1 meV.", "Each mass is that of one parabolic band with as many holes and the same conductivity or Seebeck coefficient. Those are of the holes alone, and count the undoped crystal's own among them.", "The values without an axis are for grains of all orientations side by side. In so low a symmetry the axes are the conductivity's principal ones, which are found anew at each doping and temperature.", "While one sign of carrier conducts, the coefficient depends on how the relaxation time changes with energy, and not on its length. The second set of values has scattering in proportion to the density of states, which in doped crystals missed measurements by more, nearly always falling short, and sometimes had the wrong sign.", "The highest power factor is sought among the dopings of 10¹⁷ to 10²¹ per cm³ that give the coefficient the carriers' own sign, and leave the Fermi level within 0.5 eV of the gap.", "Doping only moves the Fermi level in the static crystal's bands, which is crude at 10²¹ per cm³. Phonon drag and polarons are left out, and whether the crystal can be so doped or so heated isn't calculated."], "caution": "Some of these results are doubtful; see the notes after them.", "values": {"net_doping_per_cm3": [1e+18, 1e+19, 1e+20, 1e+21], "seebeck_coefficient_microvolt_per_K": {"300 K": [508, 318, 163, 49], "600 K": [639, 442, 254, 98], "900 K": [580, 504, 312, 139]}, "seebeck_coefficient_with_scattering_by_density_of_states_microvolt_per_K": {"300 K": [382, 196, 74, 9], "600 K": [525, 329, 155, 32], "900 K": [549, 405, 217, 62]}, "seebeck_coefficient_by_axis_microvolt_per_K": {"best conducting": {"300 K": [512, 322, 163, 48], "600 K": [638, 441, 252, 96], "900 K": [608, 501, 308, 134]}, "second": {"300 K": [498, 308, 153, 44], "600 K": [627, 430, 243, 93], "900 K": [561, 497, 306, 139]}, "third": {"300 K": [515, 328, 182, 59], "600 K": [663, 466, 278, 113], "900 K": [524, 527, 335, 155]}}, "conductivity_over_relaxation_time_1e18_per_ohm_m_s": {"300 K": [0.067, 0.66, 5.9, 44], "600 K": [0.053, 0.53, 5.0, 38], "900 K": [0.055, 0.42, 4.1, 33]}, "conductivity_over_relaxation_time_by_axis_1e18_per_ohm_m_s": {"best conducting": {"300 K": [0.11, 1.1, 9.8, 71], "600 K": [0.087, 0.86, 8.3, 62], "900 K": [0.087, 0.68, 6.6, 53]}, "second": {"300 K": [0.067, 0.65, 5.5, 36], "600 K": [0.048, 0.47, 4.5, 31], "900 K": [0.048, 0.36, 3.5, 27]}, "third": {"300 K": [0.026, 0.26, 2.4, 24], "600 K": [0.024, 0.24, 2.4, 21], "900 K": [0.029, 0.21, 2.1, 19]}}, "undoped_seebeck_coefficient_microvolt_per_K": {"600 K": 463, "900 K": 291}, "undoped_seebeck_coefficient_with_scattering_by_density_of_states_microvolt_per_K": {"600 K": 727, "900 K": 468}, "undoped_seebeck_coefficient_by_axis_microvolt_per_K": {"best conducting": {"600 K": 598, "900 K": 401}, "second": {"600 K": 409, "900 K": 249}, "third": {"600 K": 185, "900 K": 91}}, "undoped_conductivity_over_relaxation_time_1e18_per_ohm_m_s": {"600 K": 0.00055, "900 K": 0.03}, "undoped_conductivity_over_relaxation_time_by_axis_1e18_per_ohm_m_s": {"best conducting": {"600 K": 0.00083, "900 K": 0.045}, "second": {"600 K": 0.00051, "900 K": 0.027}, "third": {"600 K": 0.0003, "900 K": 0.019}}, "undoped_carriers_of_each_sign_per_cm3": {"600 K": 7600000000000000.0, "900 K": 5e+17}, "fermi_level_below_the_valence_band_top_eV": {"300 K": [-0.08, -0.01, 0.07, 0.22], "600 K": [-0.23, -0.11, 0.01, 0.2], "900 K": [-0.41, -0.25, -0.06, 0.16]}, "conductivity_mass_in_electron_masses": {"300 K": [0.42, 0.43, 0.48, 0.65], "600 K": [0.53, 0.54, 0.56, 0.74], "900 K": [0.67, 0.67, 0.69, 0.86]}, "seebeck_mass_in_electron_masses": {"300 K": [1.1, 1.2, 1.5, 1.7], "600 K": [1.5, 1.6, 1.6, 1.8], "900 K": [1.7, 1.7, 1.7, 1.8]}, "highest_power_factor_over_relaxation_time_1e10_W_per_m_K2_s": {"300 K": 18, "600 K": 43, "900 K": 65}, "doping_at_that_power_factor_per_cm3": {"300 K": 3e+20, "600 K": 4e+20, "900 K": 7e+20}, "seebeck_coefficient_at_that_power_factor_microvolt_per_K": {"300 K": 112, "600 K": 152, "900 K": 162}, "gap_of_these_bands_eV": 1.03}, "structure": {"cell": {"a": 6.246, "b": 6.19, "c": 6.265, "beta": 112.44}, "sites": [["Ir", "4e", 0.2058, 0.0168, 0.2018], ["Sb", "4e", 0.3434, 0.623, 0.1372], ["P", "4e", 0.1487, 0.136, 0.8254]], "relaxed_in": "r²SCAN", "starting_structure": "a calculated one from the Alexandria database"}, "ground_state": {"method": "r²SCAN", "program": "dft", "energy_above_hull_meV_per_atom": 0, "magnetic_order": "none"}, "notes_on_the_results": {"notes": ["The undoped crystal's own electrons and holes change the coefficient by 10 μV/K or more up to 10¹⁸ per cm³ at 900 K, and the second set's often at heavier doping and lower temperature too. Those values hang on the gap, and on giving electrons and holes the same relaxation time. r²SCAN usually makes a gap too narrow. HSE06 gives these bands a gap of 1.39 eV.", "The bands have a gap of 1.03 eV, against a gap of 1.09 eV without spin–orbit coupling.", "Within 0.3 eV of their top, the valence bands have maxima at a point near k = (0.42, 0.5, −0.56) (2 valleys), at a point near k = (0.43, 0, −0.33) (2 valleys, 0.04 eV lower), at the zone-boundary point k = (0.5, 0, 0) (one valley, 0.10 eV lower), at the zone-boundary point k = (0.5, 0.5, −0.5) (one valley, 0.12 eV lower) and further off at other points. Here k is in the reciprocal axes of the conventional cell. Valleys with a barrier of under 15 meV between them count as one.", "The undoped values hang on the gap, and the coefficient above all on the assumption that electrons and holes have the same relaxation time. At 600 K they hold only for a perfect crystal, since a real one's defects can outnumber so few carriers. At 600 K the coefficient can be tens of μV/K off, since the sums count no state over 18 kT from the Fermi level. At 300 K the gap is too wide for the sums to give them.", "The remaining notes are on the crystal's structure and ground state.", "Without spin–orbit coupling, a narrow gap in r²SCAN of a compound of Sb, Te, Hg or Tl can be too wide as well as too narrow."]}, "run_times": {"this_property": ["r²SCAN+SOC single point with band energies, 4 runs (12 atoms, 48 k-points): from 22 s (bands at 60 k-points) to 72 s (bands at 255 k-points) on 16 vCPUs (AMD EPYC), summing to 3.0 min.", "BoltzTraP2, band interpolation and Boltzmann transport (12 atoms, 10 bands, 556 irreducible k-points): 7 s on 4 vCPUs (Intel Xeon).", "BoltzTraP2, band interpolation and search for valleys (12 atoms, 10 bands, 556 irreducible k-points): 4 s on 4 vCPUs (Intel Xeon).", "Together these used 48 vCPU-minutes."]}}